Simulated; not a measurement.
{"formula": "Cd2TeSe", "space_group": "P-4m2", "property": "point defect", "of": {"defect": "Te on Cd's site"}, "method": {"name": "r²SCAN+rVV10 supercell at one k-point, searched from several starting structures in PBEsol, corrected for its size, and set against HSE06's band edges", "program": "VASP 6.6.1, with our DFT code for the band edges and the permittivity, and pydefect 0.10.1 for the correction", "known_error": "This sort of defect wasn't checked systematically, but donors' levels deeper than 0.1 eV were 0.4 eV from measured ones on average, and anion vacancies' 0.6 eV; formation energies were 0.5 eV off for Schottky and Frenkel pairs, nearly all in halides, and a like calculation of neutral oxygen vacancies was 0.8 eV off."}, "notes": ["Charges from +4 to 0 were calculated, in a supercell of 48 atoms whose images lie 11.8 Å apart. There, at one mean-value k-point, away from Γ, VASP relaxed 19 defect structures with PBEsol, and then, with r²SCAN+rVV10, the best at each charge that the defect held. A relaxation stops, often at its first step in the second functional, once it is predicted to gain under 4 meV more in the first or 8 meV in the second, and that gain is counted. One that runs out of steps may have up to 50 meV left. The size correction (after Kumagai and Oba) uses a static permittivity of 10.3 to 10.4 by axis.", "The remaining notes are on the crystal's structure and ground state.", "Without spin–orbit coupling, a narrow gap in r²SCAN+rVV10 of a compound of Sb, Te, Hg or Tl can be too wide as well as too narrow.", "With spin–orbit coupling a gap in r²SCAN+rVV10 is usually too narrow, so it needn't be nearer the real one than the gap without."], "caution": "Some of these results are doubtful; see the notes after them.", "structure": {"cell": {"a": 4.47, "c": 6.284}, "sites": [["Cd", "2g", 0, 0.5, 0.2679], ["Te", "1a", 0, 0, 0], ["Se", "1c", 0.5, 0.5, 0.5]], "relaxed_in": "r²SCAN+rVV10", "starting_structure": "a calculated one from the Materials Project"}, "values": {"host_band_gap_eV": 1.35, "stable_charges": [2, 1, 0], "further_charges_may_be_stable": true, "transition_levels": [{"charges": "+2/+1", "above_valence_band_eV": 0.14, "below_conduction_band_eV": 1.21}, {"charges": "+1/0", "above_valence_band_eV": 0.49, "below_conduction_band_eV": 0.86}], "formation_energy_with_fermi_level_at_valence_band_top_eV": {"+2": 0.85, "+1": 0.99, "0": 1.49}, "formation_energy_with_fermi_level_in_mid_gap_eV": 1.49, "growth_for_these_energies": {"favours_the_defect": "most", "chemical_potentials_from_elements_at_0_K_eV": {"Te": 0.0, "Cd": -1.03}, "in_equilibrium_with": ["the phases into which the crystal would decompose, in its place", "elemental Te", "solid CdTe from the Materials Project"]}, "opposite_growth": {"chemical_potentials_from_elements_at_0_K_eV": {"Te": -1.03, "Cd": 0.0}, "in_equilibrium_with": ["the phases into which the crystal would decompose, in its place", "elemental Cd", "solid CdTe from the Materials Project"], "adds_to_formation_energy_eV": 2.07}, "unpaired_electrons": {"+2": 0, "+1": 1, "0": 0}, "capture_of_a_carrier": {"charge_before": 1, "captures": "electron", "zero_phonon_line_eV": 0.86, "relaxation_energy_eV": 0.55, "mean_phonon_energy_meV": 13, "huang_rhys_factor": null, "classical_barrier_to_nonradiative_capture_eV": 0.04, "emission_peak_if_radiative_eV": null, "emission_width_at_300_K_eV": null}}, "ground_state": {"method": "r²SCAN+rVV10", "program": "our DFT code", "energy_above_hull_meV_per_atom": 15, "magnetic_order": "none"}, "notes_on_the_results": {"notes": ["Aligned by the mean electrostatic potential, HSE06's valence-band top lies 0.23 eV below r²SCAN+rVV10's, and its conduction-band bottom 0.22 eV above r²SCAN+rVV10's, whose gap is 0.90 eV with the supercell's settings. These values leave out spin–orbit coupling, which narrows the ground state's gap by 0.22 eV. Unless it is said below, a deep level stays put while those edges move, so its depth changes by that edge's shift.", "At a charge of +2, it has 2 Se at 2.81 Å and 2 Te at 2.87 Å, where Cd had 2 Se at 2.67 Å and 2 Te at 2.80 Å. At a charge of +1, with one unpaired electron and 83% of the atoms' spin on two Te, it has 2 Se at 2.78 Å and 2 Te at 2.85 to 3.29 Å, where Cd had 2 Se at 2.67 Å and 2 Te at 2.80 Å, and lies 0.6 Å off the site. At a charge of 0, it has 1 Se at 2.78 Å and 2 Te at 2.89 Å, where Cd had 2 Se at 2.67 Å and 2 Te at 2.80 Å (of which 1 Se is now 3.64 Å away), and lies 1.0 Å off the site.", "These energies put the crystal 15 meV per atom above its competing phases of other formulas, which is within the functional's error, so it is taken as level with them, which narrows the chemical potentials' range or fixes them.", "At a charge of +1 the defect can capture an electron from the conduction-band bottom, which frees 0.86 eV. The atoms then move, by 17.5 amu^½ Å in mass-weighted distance, and give 0.55 eV to phonons, so the emission peaks at 0.31 eV. Of that relaxation, 0.08 eV is the correction for the cell's size, mostly for the ions' polarisation beyond it. The motion and its forces are only those within the cell. By the forces that set off that motion, the phonons' mean energy is 13 meV, and so the Huang–Rhys factor is 42. That makes the band 0.20 eV wide at half its height in the cold, and 0.40 eV at 300 K. The two states' parabolas cross 0.04 eV up, which is the classical barrier to capture without light. Any error in HSE06's gap passes into these energies. Stiff modes rule the phonons' mean energy, and far softer ones the atoms' motion, so that Huang–Rhys factor can't be trusted. By these energies so much of what the capture frees goes to phonons that it would hardly give light, so its peak and width are only for information. In our tests in GaN, this method's emission peaks were 0.15 to 0.9 eV too low.", "No run was made at a negative charge, since the search stops where PBEsol shows no level of the defect's own for more electrons, so such a state isn't ruled out. That near the valence-band top, and at so high a charge, (+2/+1) may not lie in the gap at all, given the error of the correction for the cell's size.", "The level (+2/+1) lies inside r²SCAN's own valence band, and would leave the gap if it moved with that edge to HSE06's. Only the nearest neighbours are listed, so longer bonds may be left out."]}, "run_times": {"this_property": ["Our DFT code, r²SCAN single point, 2 runs (4 atoms): 7 s (72 k-points) and 9 s (294 k-points) on 4 vCPUs (AMD EPYC).", "Our DFT code, r²SCAN single point with band energies, 3 runs (4 atoms, 245 k-points): from 7 s (bands at 3 k-points) to 16 s (bands at 100 k-points) on 4 vCPUs (AMD EPYC), summing to 33 s.", "Our DFT code, HSE06 single point (4 atoms, 108 k-points): 19 s on 16 vCPUs (AMD EPYC).", "Our DFT code, r²SCAN DFPT Γ-point phonons, permittivity and Born charges with their ground state (4 atoms, 245 k-points, 1,296-point k-mesh for the density and further k-points of its own for the field's response): 25 s on 16 vCPUs (AMD EPYC).", "pydefect, finite-size charge corrections, 17 runs: 2 to 3 s each on 4 vCPUs (AMD EPYC), summing to 35 s.", "Its runs, timed or not, include those on the perfect crystal, and any on an element, but not those behind its hull of competing phases."]}}